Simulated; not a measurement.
{"formula": "Y4AgGa12", "space_group": "Im-3m", "property": "orbital make-up of the electronic states", "method": {"name": "r²SCAN, with Löwdin's projections of the states", "program": "our DFT code", "known_error": "In our tests on 61 crystals, our DFT code and VASP agreed within 0.05 eV on a centre and 1 point on a share nine times in ten, but another choice of orbitals often changes a share by 10 to 60% of itself, and typically moves a centre by 0.1 eV, or by 0.3 for an early metal's d and 0.7 for a metal's p."}, "notes": ["Our DFT code projects the states on free atoms' orbitals, made orthogonal by Löwdin's method, and our own script averages over energy, so counts and shares are approximate.", "A shell's centre is the mean energy of the middle 80% of its filled states, over all its element's atoms, and its marks are the means around their 10% and 90% points. Its count includes its share of the bonds, so a formally empty shell has one too.", "Energies are from the Fermi level, and states are counted down to −12 eV, or −17 for Y 4d, Ga 4s and Ga 4p. A shell may have gaps between its marks, so its centre is a mean and needn't be a level. Weight in a distant band can pull a mark far out, and the centre too.", "Densities of states are of both spins, and are converged to about 5%, except beside narrow peaks and in dips. Those at the Fermi level are averaged over about 0.1 eV, so beside a steep edge they take in its tail.", "The rest of the states lies in shells that aren't named, such as most elements' outer s, or in no orbital, as between the atoms. Most metals' empty p shells aren't projected on, so their neighbours' counts and shares take in part of that weight.", "The d shell of Y is wide enough to take in part of the neighbours' states, so its weight in the filled states and at the Fermi level can be too high."], "structure": {"cell": {"a": 8.641}, "sites": [["Y", "8c", 0.25, 0.25, 0.25], ["Ag", "2a", 0, 0, 0], ["Ga", "12d", 0.25, 0, 0.5], ["Ga", "12e", 0.3067, 0, 0]], "relaxed_in": "r²SCAN", "starting_structure": "a calculated one from the Alexandria database"}, "values": {"filled_shells": {"Y 4d": {"electrons_per_atom": 2.3, "centre_eV": -2.76, "lower_mark_eV": -7.1, "upper_mark_eV": -0.7}, "Ag 4d": {"electrons_per_atom": 9.6, "centre_eV": -5.89, "lower_mark_eV": -6.8, "upper_mark_eV": -4.9}, "Ga 4s": {"electrons_per_atom": 1.1, "centre_eV": -6.46, "lower_mark_eV": -10.0, "upper_mark_eV": -2.1}, "Ga 4p": {"electrons_per_atom": 2.1, "centre_eV": -3.56, "lower_mark_eV": -8.3, "upper_mark_eV": -1.0}}, "states_at_the_fermi_level_per_eV_per_atom": 0.34, "mean_states_per_eV_per_atom_in_ranges_from_the_fermi_level": {"−1.5 to 0 eV": 0.37, "−0.3 to 0 eV": 0.22, "0 to 0.3 eV": 0.39, "0 to 1.5 eV": 0.37}, "shares_at_the_fermi_level_percent": {"Ga 4p": 47, "Y 4d": 32, "Ga 4s": 16, "Ag 4d": 1, "the rest": 4}, "states_at_the_fermi_level_per_eV_per_atom_of_its_element": {"Y 4d": 0.46, "Ag 4d": 0.072, "Ga 4s": 0.079, "Ga 4p": 0.22}}, "ground_state": {"method": "r²SCAN", "program": "our DFT code", "energy_above_hull_meV_per_atom": 14, "magnetic_order": "none"}, "notes_on_the_results": {"notes": ["Within 1.5 eV of the Fermi level the density of states, per eV and atom and averaged over about 0.1 eV, is highest (0.59) at −1.35 eV. Within 1.5 eV of the Fermi level it is lowest (0.16) at −0.20 eV."]}, "run_times": {"this_property": ["Our DFT code, r²SCAN single point with density of states (17 atoms, 6×6×6 k-mesh, 11×11×11 k-mesh for the density of states): 21 s on 16 vCPUs (AMD EPYC)."]}}